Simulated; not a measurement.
{"formula": "Ca10(AsO4)6S", "space_group": "P-3", "property": "refractive index and optical absorption", "method": {"name": "r²SCAN by independent particles, moved to HSE06's gap, without excitons, local fields, phonons or spin–orbit coupling", "program": "dft", "known_error": "In our tests on 54 crystals with direct gaps over 1.2 eV, it missed the refractive index measured below the gap by 3% on average, while Abbe numbers were about a quarter too high, and absorption near the edge was often only half the measured."}, "notes": ["The remaining notes are on the crystal's structure and ground state.", "The gap in r²SCAN is typically 20 to 30% too narrow, by our tests."], "values": {"refractive_index_at_long_wavelengths": 1.78, "electronic_permittivity": 3.16, "refractive_index_at_589_nm": 1.8, "refractive_index_at_589_nm_by_polarisation": {"across c": 1.81, "along c": 1.8}, "birefringence_at_long_wavelengths": 0.003, "birefringence_at_589_nm": 0.003, "abbe_number": 44, "onset_of_direct_absorption_at_1_per_μm_eV": 4.89, "onset_above_band_gap_eV": 0.45, "onset_of_direct_absorption_at_10_per_μm_eV": 6.13, "direct_absorption_at_589_nm_per_μm": 0, "efficiency_of_an_ideal_solar_cell_0.5_μm_thick_by_direct_absorption_percent": 0.0}, "structure": {"cell": {"a": 9.72, "c": 6.968}, "sites": [["Ca", "2d", "1/3", "2/3", 0.0007], ["Ca", "2d", "1/3", "2/3", 0.5165], ["Ca", "6g", 0.017, 0.2576, 0.7466], ["As", "6g", 0.0246, 0.3986, 0.2511], ["O", "6g", 0.0695, 0.2911, 0.4031], ["O", "6g", 0.1019, 0.3989, 0.0352], ["O", "6g", 0.1154, 0.5936, 0.3126], ["O", "6g", 0.1751, 0.689, 0.7493], ["S", "1a", 0, 0, 0]], "relaxed_in": "r²SCAN", "starting_structure": "a guess, made by putting other elements into another crystal's structure, and relaxing or resizing it with learned potentials"}, "ground_state": {"method": "r²SCAN", "program": "dft", "energy_above_hull_meV_per_atom": 0, "magnetic_order": "none"}, "notes_on_the_results": {"notes": ["Every transition is moved up by 0.82 eV, which makes the least direct gap 4.45 eV, as in HSE06. That is also its band gap, to within 0.02 eV.", "The transition across r²SCAN's least direct gap, at Γ, is weak: its Kane energy 2|p|²/m is 0.47 eV, as a mean over polarisations (0.70 across c and 0.00 along c). That is summed over the 2 transitions within about 0.03 eV of the lowest. The first transition at that point whose mean Kane energy is 1 eV or more lies 1.53 eV higher.", "Direct absorption that is under 1 per μm, but can still matter in a thick piece, begins at the least direct gap of 4.45 eV.", "Some polarisation reaches 1 per μm at 4.68 eV, and at 4.91 eV all of them do, a spread of 0.23 eV. By axis, it is first reached at 4.68 eV across c and 4.91 eV along c.", "Up to 11 eV, the mean ε₂, smoothed by 0.1 eV, has a peak of 4.1 at 9.2 eV.", "The onsets share the error of HSE06's gap. In our tests on crystals other than halides to which it gave 4 to 6 eV, HSE06 missed 14 measured band gaps by 0.4 eV on average, nearly always too narrow, and 28 edges of absorption by as much, either way."]}, "run_times": {"this_property": ["HSE06 single point with band energies (41 atoms, 9 k-points, bands at 3 k-points): 25 s on 16 vCPUs (AMD EPYC).", "r²SCAN single point with independent-particle optics (41 atoms, 36 k-points, 342 bands, k·p interpolation between the k-points): 47 s on 16 vCPUs (AMD EPYC).", "r²SCAN single point with independent-particle optics (41 atoms, 36 k-points, 1 k-point for the optics, 120 empty bands): 27 s on 16 vCPUs (AMD EPYC).", "Together these used 26 vCPU-minutes."]}}